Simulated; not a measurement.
{"step": "Mo((CH3)3CN)2(N(CH3)2)2(NH2)* → Mo((CH3)3CN)2(N(CH3)2)2* + NH2*", "face": "β-Mo₂N(001)", "about": "Part of a network of reactions for the thermal atomic layer deposition of Mo2N on itself. The slab was cut from the crystal at rev-vdW-DF2's lattice (a = 4.244, c = 7.987 Å), and is 10.3 Å thick, with its lowest 67% of atoms held and Mo and N outermost. In rev-vdW-DF2 it had the lowest surface energy of 12 endings with the film's own formula, of 8 low-index faces that aren't polar, each in its smallest cell. In rev-vdW-DF2's tests of this slab with Cl, CO and an adatom, a finer k-mesh than the energies' moved an energy of adsorption by up to 0.03 eV (1.3%), a wider cell (where the site was the same) by 0.01 eV (0.4%), and more held layers by 0.01 eV (0.6%), where the percentages are of those energies' mean size. In rev-vdW-DF2 3.5% of the bulk crystal's phonon modes are imaginary, down to 125i cm⁻¹, so it may distort, though this slab didn't. By that functional's static energies this ending would take up more N wherever the film is stable, so a lone fragment here binds to a face that would probably be partly covered. Vibrations are taken on a rigid slab, so by the reduced mass the stretch of a bond to one of its N, other than H's, can be a quarter or more too low. The film is taken to be this form of the crystal, though it may grow in another, or be amorphous.", "method": "Plane-wave PAW DFT in our DFT code. rev-vdW-DF2 made the structures and vibrations, from starts that learned potentials proposed, and r²SCAN+rVV10, optB88-vdW and RPBE are single points on those structures. optB88-vdW is close kin to rev-vdW-DF2, so their agreement shows little, and RPBE has no dispersion, so it binds large fragments too weakly. A star marks what is adsorbed. Each fragment is alone in its cell on a clean face, where a film that grows is crowded and rough. Energies are electronic, with no zero-point energy unless they say so. The slab is Mo108N54, with its lowest 108 atoms held, in a cell of 1.62 nm² by 30 Å, with a dipole correction. Its k-mesh is 2×2 shifted for structures and 2×2 shifted for energies, which are extrapolated from a Gaussian smearing of 0.2 eV. Each energy had a search for lower electronic states. rev-vdW-DF2's also tested for a magnet, and the other methods have spin only where it found one. Wavenumbers are with the slab held still, so by the reduced mass the stretch of a bond to one of its atoms is too low, by up to about half where that atom is much the lighter. Reactants and products are each at their lowest found, and apart, from runs that aren't among those timed here. For a metal complex that any cycle doses, a whole silane, H2, O2, O3 and N2O, that is only among the forms in which it lands from the gas. Atoms count as bonded within 1.22 times the sum of their covalent radii plus 0.1 Å, and hollows of different stacking aren't told apart.", "search": "The learned potential PET-MAD began 18 scans and 40 guesses with the bonds half made, and refined the lowest, which it also tried at 24 other places. Another learned potential climbed from 32 copies of the lowest tops. DFT tried 2 of the lowest paths, and a lower one may exist. Moves between sites and conformers are taken to be faster than the step. One calculator jumped between all these structures, which is the likely cause of any warning on its trajectory's energy.", "known_errors": ["Against 15 barriers of small molecules on Ru, Rh, Ir and NiAl, derived from measurements (three are those of functionals that match molecular beams, one of them RPBE), the mean absolute error was 0.41 eV (46% of the mean size) in rev-vdW-DF2, 0.50 (55%) in r²SCAN+rVV10, 0.35 (39%) in optB88-vdW and 0.16 (18%) in RPBE. On average rev-vdW-DF2 put the 7 from the gas 0.56 eV (77%) too low, the 5 splittings on the surface 0.29 eV (31%) too low and the 3 recombinations 0.28 eV (22%) too high. In rev-vdW-DF2, 29 differences between them of over 0.2 eV (0.87 on average) were 58% off, and 86% had the right sign. So rev-vdW-DF2 missed our pass mark (0.2 eV and 25%, with differences under 50% off and 85% right in sign). RPBE met it. Trends between faces are barely tested. No measured case had a halogen, a precursor or a large ligand, or was on Mo or a silicide.", "In all 26 whole reactions that were checked against tabulated enthalpies (of metal halides, carbonyls and RuO₄), all four methods put the way from the gaseous precursor to the film too far uphill, by a mean 1.6 to 1.9 eV a molecule (47% to 57% of the mean size). Their spread doesn't show this error, and how it's shared among the steps is unknown.", "A random 162 steps were searched again on PET-MAD alone, about three times as hard and from another seed. In rev-vdW-DF2 its top was over 0.1 eV lower (about 14% of a typical barrier) in 24, and that much higher in 11. Only 10 of the lower ones were converged saddles that lead to the products, and those were at most 0.5 eV lower.", "As a test of the program alone, VASP made r²SCAN+rVV10 single points on the same structures for 1099 steps of smaller fragments without spin. Its barriers differed from our DFT code's by a mean 0.004 eV (0.6% of their mean size), and by at most 0.03."], "outcome": "The top is a saddle that was converged on DFT's forces, with a negative curvature along its mode. DFT relaxations from its two sides gave the structures before and after it. Those could stop at 0.05 eV/Å, so either may be a shelf and no true minimum.", "top_above_the_reactants_eV": {"rev-vdW-DF2": 0.4, "r²SCAN+rVV10": 0.44, "optB88-vdW": 0.37, "RPBE": 0.31, "range": "0.13 eV, 34% of their mean size (0.07 eV without RPBE)"}, "reaction_energy_eV": {"rev-vdW-DF2": -1.18, "r²SCAN+rVV10": -1.16, "optB88-vdW": -1.2, "RPBE": -1.03, "range": "0.17 eV, 15% of their mean size (0.04 eV without RPBE)", "signs": "agree"}, "rates": {"about": "By transition-state theory, at kT/h over the highest in free energy of the top and the two sides, with no tunnelling, diffusion or count of equivalent paths. Where two fragments meet, a constant is per site, and is to be multiplied by both coverages. The adsorbate's atoms vibrate harmonically on a rigid slab, with imaginary modes and those under 50 cm⁻¹ raised to that, which understates the entropy of what is loosely bound.", "°C": [200, 300, 400], "forward": {"rev-vdW-DF2_zero_point_change_to_the_top_eV": -0.04, "rev-vdW-DF2_prefactor_over_the_top_at_300_°C_per_s": "1.8e+13", "log10_rate_constant_per_s": {"rev-vdW-DF2": [9.4, 10.1, 10.6], "r²SCAN+rVV10": [9.0, 9.8, 10.4], "optB88-vdW": [9.6, 10.3, 10.8], "RPBE": [10.3, 10.9, 11.3], "range": [1.3, 1.1, 0.9], "range_without_RPBE": [0.6, 0.5, 0.4]}}, "backward": {"rev-vdW-DF2_zero_point_change_to_the_top_eV": -0.08, "rev-vdW-DF2_prefactor_over_the_top_at_300_°C_per_s": "5.7e+12", "log10_rate_constant_per_s": {"rev-vdW-DF2": [-3.3, -0.5, 1.5], "r²SCAN+rVV10": [-3.4, -0.5, 1.5], "optB88-vdW": [-3.2, -0.4, 1.6], "RPBE": [-0.7, 1.7, 3.4], "range": [2.7, 2.2, 1.9], "range_without_RPBE": [0.2, 0.1, 0.1]}}}, "in_rev-vdW-DF2": {"apart": {"Mo((CH3)3CN)2(N(CH3)2)2(NH2)*": "Mo to 4 Mo; H to 1 Mo (×3); N to 1 Mo (×4); C to 1 Mo", "Mo((CH3)3CN)2(N(CH3)2)2*": "Mo to 4 Mo; N to 1 Mo (×4)", "NH2*": "N to 2 Mo"}, "along_the_path": {"before": {"eV_against_the_top_on_the_structures_mesh": -0.44, "parting_Mo1–N48_Å": 2.22, "bonded": "Mo to 4 Mo; C to 1 Mo; H to 1 Mo (×2); N to 1 Mo (×4)"}, "top": {"eV_against_the_top_on_the_structures_mesh": 0.0, "parting_Mo1–N48_Å": 2.87, "bonded": "Mo to 4 Mo; C to 1 Mo; H to 1 Mo (×2); N to 1 Mo (×4)"}, "after": {"eV_against_the_top_on_the_structures_mesh": -0.62, "parting_Mo1–N48_Å": 3.75, "bonded": "Mo to 4 Mo; H to 1 Mo; N to 1 Mo (×3); N to 2 Mo"}}, "at_the_top": {"bonds_to_the_slab_Å": {"Mo1–Mo(s)": [2.8, 2.9, 2.97, 3.16], "C11–Mo(s)": [2.7], "H13–Mo(s)": [2.13], "N15–Mo(s)": [2.1], "H24–Mo(s)": [2.16], "N29–Mo(s)": [2.01], "N43–Mo(s)": [2.15], "N48–Mo(s)": [2.03]}, "own_bonds_Å": {"C2–C6": 1.53, "C6–C7": 1.54, "C6–C11": 1.54, "Mo1–N15": 1.91, "C6–N15": 1.49, "C16–C20": 1.54, "C20–C21": 1.54, "C20–C25": 1.54, "Mo1–N29": 1.99, "C20–N29": 1.48, "Mo1–N34": 2.08, "C30–N34": 1.45, "N34–C35": 1.45, "Mo1–N43": 2.43, "C39–N43": 1.46, "N43–C44": 1.46}, "bader_charge_e": -1.56, "bader_charges_e": {"Mo1": 1.55, "C2": 0.02, "C6": 0.36, "C7": 0.02, "C11": -0.06, "N15": -1.08, "C16": 0.01, "C20": 0.37, "C21": -0.01, "C25": 0.02, "N29": -1.12, "C30": 0.35, "N34": -1.04, "C35": 0.34, "C39": 0.31, "N43": -1.08, "C44": 0.34, "N48": -1.16}, "work_function_eV": {"clean": 4.16, "with_it": 3.25}, "d_band_centre_of_the_bonded_atoms_when_clean_eV": -0.31, "largest_move_of_a_slab_atom_Å": 0.24, "wavenumbers_cm-1": "210i 52 65 75 79 97 110 127 130 139 152 163 166 186 194 201 205 212 219 226 231 247 255 263 267 278 285 299 302 304 317 320 323 327 340 352 380 384 394 402 407 415 420 430 481 503 511 511 520 529 534 545 578 616 677 770 776 870 872 884 887 896 916 921 933 936 943 967 970 1004 1007 1010 1022 1038 1054 1073 1093 1116 1123 1126 1129 1172 1175 1178 1180 1194 1203 1269 1270 1286 1312 1328 1346 1352 1357 1374 1387 1390 1394 1398 1399 1402 1411 1415 1419 1427 1428 1431 1435 1442 1442 1447 1452 1454 1462 1471 1485 1508 2543 2581 2680 2706 2777 2818 2834 2837 2856 2867 2894 2926 2935 2952 2958 2962 2968 2970 2994 2997 3028 3032 3044 3045 3049 3055 3058 3078 3089 3110 3379 3493", "structure_Å": "Mo1 0.00 0.00 1.96; C2 2.56 -0.69 4.25; H3 3.44 -0.82 4.91; H4 2.05 -1.66 4.18; H5 1.89 0.03 4.72; C6 3.03 -0.21 2.87; C7 3.85 1.07 3.06; H8 4.77 0.87 3.64; H9 3.28 1.85 3.58; H10 4.18 1.48 2.08; C11 3.97 -1.31 2.34; H12 3.41 -2.22 2.06; H13 4.55 -0.87 1.49; H14 4.72 -1.61 3.09; N15 1.90 0.04 1.93; C16 1.02 -3.96 2.71; H17 1.08 -4.36 1.67; H18 1.91 -3.36 2.92; H19 1.02 -4.84 3.38; C20 -0.27 -3.14 2.86; C21 -1.47 -4.04 2.50; H22 -2.41 -3.47 2.45; H23 -1.60 -4.85 3.24; H24 -1.24 -4.55 1.53; C25 -0.43 -2.79 4.36; H26 0.14 -1.89 4.63; H27 -1.48 -2.61 4.61; H28 -0.09 -3.63 4.97; N29 -0.23 -1.98 1.95; C30 -1.98 -0.11 4.51; H31 -2.70 0.73 4.59; H32 -1.79 -0.46 5.55; H33 -2.48 -0.93 3.98; N34 -0.75 0.31 3.87; C35 -0.12 1.26 4.78; H36 0.18 0.75 5.72; H37 -0.82 2.07 5.08; H38 0.77 1.71 4.34; C39 1.06 3.23 2.33; H40 1.02 3.52 3.40; H41 1.08 4.21 1.77; H42 1.99 2.69 2.15; N43 -0.10 2.43 1.94; C44 -1.30 3.07 2.47; H45 -2.17 2.41 2.39; H46 -1.53 4.02 1.91; H47 -1.16 3.38 3.52; N48 -2.84 -0.31 1.64; H49 -3.34 0.33 2.25; H50 -2.67 -1.21 2.09; Mo(s) -2.23 0.03 -0.27; Mo(s) 1.96 0.06 -0.17; Mo(s) -0.10 -1.94 -0.06; Mo(s) -0.18 2.05 -0.17; Mo(s) 4.17 -2.04 -0.25; Mo(s) -2.21 -4.21 -0.37"}}, "notes": ["Whatever has over nine atoms other than H is in a wider cell than the rest. Each energy is taken against its own cell's clean slab."], "run_times": ["a search for a fragment's poses with the learned potential PET-MAD (212 atoms): 2,490 s on 16 vCPUs (Intel Xeon).", "a search for a step's saddles with the learned potential PET-MAD (212 atoms): 3,138 s on 16 vCPUs (AMD EPYC).", "rev-vdW-DF2 search for a saddle and its ends in our DFT code, with the learned potential PET-MAD choosing the steps (212 atoms): 7,755 s on 16 vCPUs (Intel Xeon).", "rev-vdW-DF2 relaxation of a slab in our DFT code (162 atoms): 446 s on 16 vCPUs (Intel Xeon).", "rev-vdW-DF2 single point on a slab in our DFT code, with a search for lower electronic states, 3 runs (162 to 212 atoms): 199 to 1,044 s each on 16 vCPUs (AMD EPYC, Intel Xeon).", "r²SCAN+rVV10 single point on a slab in our DFT code, with a search for lower electronic states, 2 runs (162 to 212 atoms): 519 to 979 s each on 16 vCPUs (Intel Xeon).", "optB88-vdW single point on a slab in our DFT code, with a search for lower electronic states, 2 runs (162 to 212 atoms): 116 to 121 s each on 16 vCPUs (AMD EPYC).", "RPBE single point on a slab in our DFT code, with a search for lower electronic states, 2 runs (162 to 212 atoms): 100 to 101 s each on 16 vCPUs (AMD EPYC, Intel Xeon).", "searches for saddles and their ends with a learned potential, and not DFT (212 atoms): 38 s on one shared H100.", "rev-vdW-DF2 force constants of an adsorbate by finite differences in our DFT code, 9 runs (212 atoms): 1,906 to 5,760 s each on 16 vCPUs (AMD EPYC, Intel Xeon)."]}